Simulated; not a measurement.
{"formula": "BiSc2O2", "space_group": "I4/mmm", "property": "electric field gradients and quadrupole couplings", "method": {"name": "r²SCAN", "program": "dft", "known_error": "In our tests on 74 crystals, 83 quadrupole couplings of various elements lay typically 10% from the measured ones, and within 25% four times in five, though small ones can be far off."}, "notes": ["The gradients are for atoms at rest. Vzz is the tensor's principal value of largest size. A coupling is the size of eQVzz/h, for the isotope's tabulated quadrupole moment Q (Stone, IAEA, INDC(NDS)-0833, 2021, and for Bi arXiv:2503.19488). The gradients are calculated with harder PAW data than usual, which can change the gradients at elements other than Bi by about a tenth.", "Spin–orbit coupling is left out, which can move the gradients at and beside Bi. In our tests it moved some heavy elements' by next to nothing, and Bi's in Bi₂Se₃ by over half."], "caution": "Some of these results are doubtful; see the notes after them.", "values": {"sites": {"Bi": {"Vzz_1e21_V_per_m2": -73.2, "asymmetry": 0.0, "Vzz_axis": "along c", "isotope": "209Bi", "quadrupole_coupling_size_MHz": 747, "highest_NQR_line_MHz": 125}, "Sc": {"Vzz_1e21_V_per_m2": 3.6, "asymmetry": 0.0, "isotope": "45Sc", "quadrupole_coupling_size_MHz": 19.1, "highest_NQR_line_MHz": 4.1}, "O": {"Vzz_1e21_V_per_m2": 0.81, "asymmetry": 0.0, "isotope": "17O", "quadrupole_coupling_size_MHz": 0.504, "highest_NQR_line_MHz": 0.151}}}, "structure": {"cell": {"a": 3.658, "c": 12.793}, "sites": [["Bi", "2a", 0, 0, 0], ["Sc", "4e", 0, 0, 0.3267], ["O", "4d", 0, 0.5, 0.25]], "relaxed_in": "r²SCAN", "starting_structure": "a calculated one, made by putting other elements into a structure from the Materials Project or the Crystallography Open Database and relaxing it with the learned potential PET-OMat"}, "ground_state": {"method": "r²SCAN", "program": "dft", "energy_above_hull_meV_per_atom": 22, "magnetic_order": "none"}, "notes_on_the_results": {"notes": ["By Löwdin's projections, Bi's p orbital along the axis of Vzz holds 1.47 electrons, and the two across it 1.18 each on average. These counts move charge from anions to cations, so they compare only between sites with like neighbours, and to about 0.03 electron. In our tests such counts followed large changes of a gradient, but not always those of about 10%.", "At Sc and O, a coarser mesh of k-points may change the gradient by up to a quarter, or by 0.04 × 10²¹ V/m² where it is small."]}, "run_times": {"this_property": ["r²SCAN single point with electric field gradients, 2 runs (5 atoms, 800 eV cutoff): 25 s (2,304 k-points) and 51 s (4,608 k-points) on 4 vCPUs (AMD EPYC).", "r²SCAN single point (5 atoms, 1,125 k-points): 9 s on 4 vCPUs (AMD EPYC).", "Together these used 5.7 vCPU-minutes."]}}